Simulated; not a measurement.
{"fragment": "Co", "formula": "Co", "covered_by": "Si*, 18 in the cell, or 15.4 a nm²", "face": "CoSi(100)", "about": "Part of a network of reactions for the thermal atomic layer deposition of CoSi on itself. The slab was cut from the crystal at rev-vdW-DF2's lattice (a = 4.419 Å), and is 7.5 Å thick, with its lowest 50% of atoms held and Co and Si outermost. In rev-vdW-DF2 it had the lowest surface energy, by only 1 to 3%, of 29 endings of 6 low-index faces that aren't polar, each in its smallest cell, at chemical potentials midway between those of the film's equilibria with its two neighbouring solids. In rev-vdW-DF2's tests of this slab with Cl, CO and an adatom, a finer k-mesh than the energies' moved an energy of adsorption by up to 0.008 eV (0.5%), a wider cell (where the site was the same) by 0.005 eV (0.3%), and more held layers by 0.01 eV (0.7%), where the percentages are of those energies' mean size. The clean slab has no moment in rev-vdW-DF2, but r²SCAN+rVV10 has a magnetic state that is 20 meV an atom lower, which isn't used.", "method": "Plane-wave PAW DFT in our DFT code. rev-vdW-DF2 made the structures and vibrations, from starts that learned potentials proposed, and r²SCAN+rVV10, optB88-vdW and RPBE are single points on those structures. optB88-vdW is close kin to rev-vdW-DF2, so their agreement shows little. RPBE has no dispersion, so it binds large fragments too weakly, to the slab and to each other. A star marks what is adsorbed. Energies are electronic, with no zero-point energy unless they say so. PET-MAD ran with D3 dispersion. The slab is Co48Si48, with its lowest 48 atoms held, in a cell of 1.17 nm² by 22.5 Å, with a dipole correction. Its k-mesh is 2×2 shifted for structures and 3×3 for energies, which are extrapolated from a Gaussian smearing of 0.2 eV. Each energy had a search for lower electronic states. rev-vdW-DF2's also tested for a magnet, and the other methods have spin only where it found one. In a bond or a structure the slab's atoms are marked (s) and the layer's (l), and z is from the slab's highest atom under the layer alone. Atoms count as bonded within 1.22 times the sum of their covalent radii plus 0.1 Å, and hollows of different stacking aren't told apart. Wavenumbers are with the slab held still, so by the reduced mass the stretch of a bond to one of its atoms is too low, by up to about half where that atom is much the lighter. The layer is held still too, so the stretch of a heavy atom's bond to one of its light atoms can be several times too low. The layer serves as the surface. Its atoms stay near their places in the lowest arrangement found in which all touch the slab, and none of the slab's moves by over about 1.8 Å. Each energy is taken against that layer alone. Whatever the equation names is added to the whole layer. Whether such a layer would form, or last at a process's temperature, isn't tested here.", "the_layer_alone_in_rev-vdW-DF2": {"copies_by_their_bonds": {"Si to 1 Co and 1 Si": 10, "Si to 1 Co and 2 Si": 2, "Si to 2 Co and 2 Si": 2, "Si to 2 Co and 3 Si": 2, "Si to 2 Co and 1 Si": 1, "Si to 1 Co": 1}, "contacts_of_bonding_length_between_copies": {"Si–Si": 27}}, "known_errors": ["Against 9 binding energies of H, O and small molecules on Ru, Rh and Ir, derived from measurements, the mean absolute error was 0.33 eV (29% of the mean size) in rev-vdW-DF2, 0.49 (43%) in r²SCAN+rVV10, 0.33 (29%) in optB88-vdW and 0.29 (25%) in RPBE. In rev-vdW-DF2, all of them were too strong. RPBE's error is mostly that of NH₃ and two alkanes, which it binds too weakly or not at all. In rev-vdW-DF2, 7 differences between them of over 0.2 eV (0.61 on average) were 25% off, and 100% had the right sign. So rev-vdW-DF2 missed our pass mark (0.2 eV and 25%, with differences under 50% off and 85% right in sign). Trends between faces are barely tested. No measured case had a halogen, a precursor or a large ligand, or was on Mo or a compound.", "That check is of clean faces. Among spectators only two values were checked, water's binding among O on Ru and CO's barrier to burning among O on Rh (with 0.44 of a layer, against the measured 0.5), and the mean absolute error was 0.18 eV (20% of the mean size) in rev-vdW-DF2, 0.33 (37%) in r²SCAN+rVV10, 0.18 (21%) in optB88-vdW and 0.27 (30%) in RPBE. These are too few for a pass.", "A lower arrangement may exist. A fragment that is no step's reactant has seldom had such a start.", "Of 161 random states and tops on covered faces, a search twice as long from another seed found one lower by over 0.1 eV for 29 (18%), by 1.12 eV at most, and only a higher one for 25. It found one for 1 of the 2 that had none.", "In 14 random cases with no spin in the narrower cells, VASP's r²SCAN+rVV10 gave the saddles' heights over their two ends within 0.008 eV of this program's on average (1.0% of their mean size), and 0.04 eV at worst."], "search": "The learned potential PET-MAD relaxed 32 starts. Another learned potential relaxed the lowest again, with more starts. DFT relaxed 2 of the proposed structures.", "reaction": "Co(solid) → Co*", "its_energy_eV": {"covered": {"rev-vdW-DF2": -1.2, "r²SCAN+rVV10": -1.08, "optB88-vdW": -1.14, "RPBE": -1.04, "range": "0.16 eV, 14% of their mean size (0.12 eV without RPBE)", "signs": "agree"}, "clean": {"rev-vdW-DF2": 1.12, "optB88-vdW": 1.08, "RPBE": 0.96}}, "rise_from_the_clean_face_eV": {"rev-vdW-DF2": -2.32, "r²SCAN+rVV10": -2.6, "optB88-vdW": -2.22, "RPBE": -2.0, "range": "0.60 eV, 26% of their mean size (0.38 eV without RPBE)", "signs": "agree"}, "in_rev-vdW-DF2": {"bonded": "Co to 2 Co and 6 Si", "bonded_on_the_clean_face": "Co to 3 Co and 2 Si", "bonds_to_the_slab_Å": {"Co1–Si(l)": [2.24, 2.28, 2.29, 2.31], "Co1–Si(s)": [2.25, 2.29], "Co1–Co(s)": [2.67, 2.73]}, "bader_charge_e": -0.62, "work_function_eV": {"the_layer_alone": 4.58, "with_it": 4.58}, "wavenumbers_cm-1": "223 247 261", "structure_Å": "Co1 0.00 0.00 1.12; Co(s) -1.66 0.13 -1.04; Si(s) 0.49 -0.84 -0.95; Si(s) 0.00 1.79 -0.24; Co(s) 2.20 0.78 -0.18; Si(l) 2.08 -0.32 2.05; Si(l) 0.04 -2.11 1.98; Si(l) -2.14 0.65 1.24; Si(l) -0.14 1.90 2.39"}, "notes": ["The solid metal has r²SCAN+rVV10's own change with spin, which is larger than rev-vdW-DF2's. So no energy against it is given in that method where the surface takes rev-vdW-DF2's."], "doubts": ["Some of these results are doubtful; see the notes after them."], "notes_on_the_results": {"doubts": ["Co* moves distant atoms of the slab or the layer by up to 0.74 Å, so its energy may include a change of the face itself.", "Co* on the clean face has a moment, but r²SCAN+rVV10 would make the whole slab a magnet. So that method ran without spin, and its energy includes rev-vdW-DF2's change with spin, of -0.08 eV."]}, "run_times": ["a search for a fragment's layers with the learned potential PET-MAD (120 atoms): 4,148 s on 16 vCPUs (AMD EPYC).", "anneals by molecular dynamics, and relaxations with a learned potential, and not DFT (114 atoms): 152 s on one shared H100.", "relaxations with a learned potential, and not DFT, 2 runs (114 to 115 atoms): 2 to 8 s each on one shared H100.", "rev-vdW-DF2 relaxation of a slab in our DFT code, 7 runs (114 to 115 atoms): 94 to 237 s each on 16 vCPUs (AMD EPYC).", "rev-vdW-DF2 single point on a slab in our DFT code, with a search for lower electronic states, 3 runs (114 to 115 atoms): 47 to 633 s each on 16 vCPUs (AMD EPYC).", "a search for a fragment's poses with the learned potential PET-MAD (115 atoms): 279 s on 16 vCPUs (AMD EPYC).", "r²SCAN+rVV10 single point on a slab in our DFT code, with a search for lower electronic states, 2 runs (114 to 115 atoms): 208 to 259 s each on 16 vCPUs (AMD EPYC).", "optB88-vdW single point on a slab in our DFT code, with a search for lower electronic states, 2 runs (114 to 115 atoms): 71 to 76 s each on 16 vCPUs (AMD EPYC).", "RPBE single point on a slab in our DFT code, with a search for lower electronic states, 2 runs (114 to 115 atoms): 58 to 71 s each on 16 vCPUs (AMD EPYC).", "rev-vdW-DF2 force constants of an adsorbate by finite differences in our DFT code (115 atoms): 112 s on 16 vCPUs (AMD EPYC)."]}